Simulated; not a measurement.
{"material": "Be on AlP(001)", "family": "semiconductors under one contact", "design": {"semiconductor": "AlP", "face": "(001)", "contact": "Be"}, "name": "Be on AlP(001)", "semiconductor": "AlP", "semiconductor_face": "(001)", "contact": "Be", "contact_structure": "hcp", "contact_space_group": "P6_3/mmc", "spin": "none, so any magnetic order is left out", "terminating_element": null, "segregated_element": null, "method": "Periodic cells of alternating semiconductor and contact, each with two interfaces and its own orientation of the contact, which takes the strain. The learned potential PET-MAD chose each cell's endings and arrangement. Our DFT code then relaxed all but the semiconductor's middle in r²SCAN (PAW, 480 eV). A barrier joins r²SCAN's Fermi level to the bulk's HSE06 band edges through the electrostatic potential in that middle, with spin–orbit coupling in the valence edge. It and the interface energy are means of the cell's two interfaces. The interface energy is against the bulk semiconductor and the strained contact, whose strain energy is the learned potential's, at the chemical potentials given, which are in the middle of any range that is left free, and against the pure element for any added atoms. That with no reservoir has each cell at the potentials that favour it least, of those that the two crystals allow. A relaxation has settled once its forces are under 0.12 eV/Å and the next step promises under 0.03 eV, or once they are under 0.35 eV/Å and two steps have gained under 0.03 eV.", "check_against_measurements": {"summary": "The calculated electron barriers were compared with 84 published values, for cleanly laid metals and a few silicides on 16 semiconductors, and their difference between two semiconductors under one contact was 0.42 eV off (root mean square), or 0.38 eV without two partly finished cases. Diamond, SiC, GaN and ZnO were then set aside, as their barriers had been 0.6 to 1.2 eV off in separate checks of changing the contact, and on the other eleven it was 0.30 eV off, against 0.58 eV for predicting none, with barriers that were 0.16 eV too low on average, and nearly 0.4 eV on ZnS, ZnTe and CdTe. The difference between two contacts on one III–V crystal was worse than predicting none, and so was that between two nitrides or other such compounds on Si or Ge. On Ge, counting a later comparison, six of the seven contacts that were calculated under 0.35 eV measure 0.49 to 0.60. The ordered alloys, InAs, GaSb, AlSb, AlP, BP, BAs, BeTe, CdSe, the polar faces of CdS, compound contacts on any of these but Si and Ge, hole barriers, interface energies and the effect of changing the face are unchecked.", "properties": {"electron barrier": {"bar": "missed, with an error in a change of 0.42 eV, against a bar of 0.40 and 1.50 for predicting no change, once two partly finished cases are counted", "least_change_taken_as_resolved": "0.45 eV"}}, "failed": {"a barrier's change between two contacts on one III–V crystal": "an error in a change of 0.22 eV, against a bar of 0.40 and 0.17 for predicting no change", "a barrier's change between two nitrides or other such compounds on Si or Ge": "an error in a change of 0.36 eV, against a bar of 0.40 and 0.26 for predicting no change"}}, "notes": ["every interface is clean and at 0 K; the search lets the outer 3 to 4 Å of each crystal mix, which for a reactive metal can take up most or all of the contact, as that may be only 11 Å thick", "the search is short and can miss the lowest arrangement, and the barriers have no image lowering or band bending", "the k-mesh is shifted to leave out the zone's centre, so states at a band's very edge aren't sampled; a negative barrier means that the Fermi level lies in the band, and its size is rough", "VASP supplied the band edges' small steps from the k-mesh to the true extrema, and the spin–orbit shift"], "caution": "Some of these results are doubtful; see the notes after them.", "electron_barrier_eV": 0.43, "hole_barrier_eV": 1.83, "hse06_band_gap_eV": 2.26, "interface_energy_J_per_m2": 1.77, "interface_energy_with_no_reservoir_J_per_m2": 2.16, "values_are": "means over the cells", "cells_without_a_result": 0, "barrier_standard_error_eV": 0.07, "barrier_standard_error_is": "from the 0.14 eV by which such a contact's cells usually scatter", "chemical_potentials_against_the_elements_eV": {"Al": -0.75, "P": -0.75, "Be": 0.0}, "cells": [{"contact_face": "(10-10)", "contact_strains_percent": [3.5, -2.2], "area_angstrom2": 89.8, "formula": "Al48Be125P54", "electron_barrier_eV": 0.31, "hole_barrier_eV": 1.95, "interface_energy_J_per_m2": 1.65, "rough_electron_barriers_at_the_semiconductors_upper_and_lower_faces_from_the_field_in_its_middle_eV": [0.38, 0.24], "k_mesh": [4, 2, 1], "largest_force_eV_per_angstrom": 0.055, "relaxation_settled": true, "thickest_mixed_layer_angstrom": 0.0, "contact_atoms": 125, "contact_atoms_over_3.6_angstrom_from_the_semiconductors": 81, "structure_from_the_learned_potential": {"lattice_angstrom": [[7.738, 0.0, 0.0], [0.0, 11.608, 0.0], [-0.481, -0.379, 35.544]], "species": ["Be", "Be", "Be", "Be", "Be", "Be", "Be", "Be", "Be", "Be", "Be", "Be", "Be", "Be", "Be", "Be", "Be", "Be", "Be", "Be", "Be", "Be", "Be", "Be", "Be", "Be", "Be", "Be", "Be", "Be", "Be", "Be", "Be", "Be", "Be", "Be", "Be", "Be", "Be", "Be", "P", "P", "P", "P", "P", "P", "Al", "Al", "Al", "Al", "Al", "Al", "P", "P", "P", "P", "P", "P", "Al", "Al", "Al", "Al", "Al", "Al", "P", "P", "P", "P", "P", "P", "Al", "Al", "Al", "Al", "Al", "Al", "P", "P", "P", "P", "P", "P", "Al", "Al", "Al", "Al", "Al", "Al", "P", "P", "P", "P", "P", "P", "Al", "Al", "Al", "Al", "Al", "Al", "P", "P", "P", "P", "P", "P", "Al", "Al", "Al", "Al", "Al", "Al", "P", "P", "P", "P", "P", "P", "Al", "Al", "Al", "Al", "Al", "Al", "P", "P", "P", "P", "P", "P", "Al", "Al", "Al", "Al", "Al", "Al", "P", "P", "P", "P", "P", "P", "Be", "Be", "Be", "Be", "Be", "Be", "Be", "Be", "Be", "Be", "Be", "Be", "Be", "Be", "Be", "Be", "Be", "Be", "Be", "Be", "Be", "Be", "Be", "Be", "Be", "Be", "Be", "Be", "Be", "Be", "Be", "Be", "Be", "Be", "Be", "Be", "Be", "Be", "Be", "Be", "Be", "Be", "Be", "Be", "Be", "Be", "Be", "Be", "Be", "Be", "Be", "Be", "Be", "Be", "Be", "Be", "Be", "Be", "Be", "Be", "Be", "Be", "Be", "Be", "Be", "Be", "Be", "Be", "Be", "Be", "Be", "Be", "Be", "Be", "Be", "Be", "Be", "Be", "Be", "Be", "Be", "Be", "Be", "Be", "Be"], "cartesian_positions_angstrom": [[2.269, 8.592, -14.749], [1.581, 10.679, -14.714], [5.119, 0.135, -14.694], [6.454, 7.535, -14.714], [5.786, 9.639, -14.69], [0.853, 1.184, -14.646], [7.216, 5.45, -14.605], [3.649, 4.369, -14.591], [2.967, 6.48, -14.628], [4.382, 2.261, -14.535], [0.15, 3.326, -14.528], [2.566, 1.747, -13.396], [5.438, 4.87, -13.408], [3.345, 11.225, -13.419], [0.514, 8.062, -13.436], [6.848, 0.677, -13.383], [4.0, 9.063, -13.395], [1.236, 5.924, -13.349], [4.737, 6.969, -13.368], [7.577, 10.206, -13.353], [6.129, 2.789, -13.265], [1.928, 3.831, -13.208], [6.102, 8.559, -12.784], [5.461, 10.734, -12.77], [1.306, 0.129, -12.75], [2.554, 7.559, -12.763], [6.856, 6.505, -12.69], [1.933, 9.64, -12.682], [4.747, 1.176, -12.611], [0.439, 2.222, -12.582], [3.338, 5.425, -12.508], [4.038, 3.251, -12.459], [7.518, 4.452, -12.463], [5.404, 5.269, -11.443], [2.147, 2.358, -11.398], [7.355, 11.329, -11.344], [4.216, 8.069, -11.353], [3.785, 11.349, -11.294], [7.717, 7.985, -11.304], [5.819, 9.639, -11.0], [7.509, 5.856, -10.559], [4.039, 1.852, -10.515], [0.168, 1.676, -10.45], [3.749, 6.142, -10.41], [7.708, 9.654, -10.008], [3.915, 9.717, -9.988], [1.805, 5.757, -9.068], [5.94, 2.036, -9.024], [5.707, 5.884, -8.944], [2.015, 1.801, -8.931], [1.939, 9.615, -8.707], [5.818, 9.726, -8.551], [1.933, 3.826, -7.672], [5.8, 3.924, -7.614], [1.861, 7.603, -7.532], [5.863, 0.175, -7.494], [2.001, 11.591, -7.458], [5.753, 7.696, -7.436], [3.934, 0.023, -6.116], [3.86, 3.871, -6.198], [3.801, 7.711, -6.128], [0.034, 0.025, -6.12], [0.004, 3.871, -6.196], [-0.03, 7.717, -6.116], [3.869, 1.935, -4.788], [3.869, 5.804, -4.788], [3.869, 9.673, -4.788], [0.0, 1.935, -4.788], [0.0, 5.804, -4.788], [0.0, 9.673, -4.788], [5.804, 9.673, -3.42], [5.804, 1.935, -3.42], [5.804, 5.804, -3.42], [1.935, 9.673, -3.42], [1.935, 1.935, -3.42], [1.935, 5.804, -3.42], [5.804, 11.608, -2.052], [5.804, 3.869, -2.052], [5.804, 7.738, -2.052], [1.935, 11.608, -2.052], [1.935, 3.869, -2.052], [1.935, 7.738, -2.052], [0.0, 7.738, -0.684], [0.0, 0.0, -0.684], [0.0, 3.869, -0.684], [3.869, 7.738, -0.684], [3.869, 0.0, -0.684], [3.869, 3.869, -0.684], [0.0, 9.673, 0.684], [0.0, 1.935, 0.684], [0.0, 5.804, 0.684], [3.869, 9.673, 0.684], [3.869, 1.935, 0.684], [3.869, 5.804, 0.684], [1.935, 5.804, 2.052], [1.935, 9.673, 2.052], [1.935, 1.935, 2.052], [5.804, 5.804, 2.052], [5.804, 9.673, 2.052], [5.804, 1.935, 2.052], [1.935, 7.738, 3.42], [1.935, 11.608, 3.42], [1.935, 3.869, 3.42], [5.804, 7.738, 3.42], [5.804, 11.608, 3.42], [5.804, 3.869, 3.42], [3.869, 3.869, 4.788], [3.869, 7.738, 4.788], [3.869, 0.0, 4.788], [7.738, 3.869, 4.788], [7.738, 7.738, 4.788], [7.738, 0.0, 4.788], [3.877, 5.821, 6.159], [3.859, 9.656, 6.16], [3.869, 1.934, 6.18], [7.748, 5.817, 6.152], [7.727, 9.661, 6.155], [7.739, 1.933, 6.187], [5.819, 5.86, 7.509], [1.919, 9.62, 7.514], [5.795, 9.623, 7.516], [1.941, 5.855, 7.513], [1.939, 1.933, 7.555], [5.8, 1.933, 7.554], [5.898, 3.938, 8.863], [1.843, 11.54, 8.878], [2.029, 3.934, 8.872], [5.7, 11.542, 8.88], [5.823, 7.738, 8.972], [1.916, 7.737, 8.972], [0.108, 4.01, 10.214], [7.626, 11.469, 10.219], [3.986, 4.001, 10.217], [3.753, 11.451, 10.239], [3.87, 7.736, 10.326], [0.001, 7.737, 10.411], [7.72, 1.936, 11.322], [3.876, 1.932, 11.34], [4.158, 5.852, 11.776], [3.581, 9.611, 11.791], [0.283, 5.791, 11.813], [7.458, 9.676, 11.811], [1.919, 1.967, 12.327], [5.787, 1.839, 12.397], [2.306, 5.736, 12.849], [5.44, 9.751, 12.86], [6.148, 5.835, 12.888], [1.59, 9.642, 12.896], [3.806, 2.33, 13.37], [7.749, 1.89, 13.387], [4.232, 6.517, 14.083], [3.546, 8.857, 14.086], [0.635, 5.542, 14.163], [7.152, 9.831, 14.152], [1.478, 3.402, 14.311], [6.345, 0.376, 14.338], [4.944, 4.4, 14.356], [0.025, 7.681, 14.3], [2.834, 10.942, 14.364], [2.131, 1.415, 14.452], [5.677, 2.385, 14.478], [5.658, 8.227, 14.784], [2.125, 7.138, 14.806], [0.742, 11.429, 14.9], [7.058, 3.953, 14.956], [2.795, 5.053, 14.971], [4.991, 10.338, 14.966], [6.31, 6.07, 14.995], [1.471, 9.293, 14.988], [4.252, 0.855, 15.057], [3.534, 2.965, 15.239], [0.043, 1.892, 15.314], [3.895, 7.673, 16.144], [0.386, 6.597, 16.209], [7.402, 8.762, 16.201], [4.562, 5.543, 16.251], [1.07, 4.48, 16.285], [6.738, 10.887, 16.271], [3.227, 9.804, 16.24], [2.472, 0.332, 16.338], [5.345, 3.453, 16.387], [5.986, 1.349, 16.397], [1.797, 2.424, 16.427], [5.314, 9.263, 16.9], [1.79, 8.201, 16.859], [5.998, 7.161, 16.864], [4.61, 11.358, 16.96], [1.116, 10.306, 16.919], [3.9, 1.88, 17.066], [0.385, 0.813, 17.055], [3.184, 4.021, 17.032], [7.417, 2.954, 17.08], [2.472, 6.109, 16.915], [6.691, 5.068, 16.957], [3.544, 8.734, 18.19], [0.028, 7.675, 18.196], [4.248, 6.614, 18.205], [2.847, 10.86, 18.265], [7.073, 9.799, 18.216], [2.138, 1.357, 18.337], [6.348, 0.302, 18.306], [1.442, 3.466, 18.347], [5.66, 2.411, 18.342], [0.727, 5.56, 18.234], [4.958, 4.51, 18.305], [4.964, 10.299, 18.892], [1.445, 9.254, 18.876], [5.654, 8.209, 18.851], [4.255, 0.817, 18.961], [0.746, 11.359, 18.902], [3.544, 2.936, 18.999], [0.025, 1.876, 18.994], [2.833, 5.067, 18.944], [7.068, 4.006, 18.976], [2.13, 7.155, 18.84], [6.354, 6.114, 18.899], [3.203, 9.792, 20.196], [7.412, 8.729, 20.178], [3.884, 7.662, 20.166], [2.487, 0.307, 20.25], [6.725, 10.855, 20.209], [1.774, 2.42, 20.28], [6.005, 1.369, 20.262], [1.09, 4.514, 20.257], [5.312, 3.455, 20.282], [0.392, 6.613, 20.198], [4.604, 5.553, 20.21]]}, "structure_relaxed_in_r2scan": {"lattice_angstrom": [[7.738, 0.0, 0.0], [0.0, 11.608, 0.0], [-0.47, -0.399, 35.516]], "species": ["Be", "Be", "Be", "Be", "Be", "Be", "Be", "Be", "Be", "Be", "Be", "Be", "Be", "Be", "Be", "Be", "Be", "Be", "Be", "Be", "Be", "Be", "Be", "Be", "Be", "Be", "Be", "Be", "Be", "Be", "Be", "Be", "Be", "Be", "Be", "Be", "Be", "Be", "Be", "Be", "P", "P", "P", "P", "P", "P", "Al", "Al", "Al", "Al", "Al", "Al", "P", "P", "P", "P", "P", "P", "Al", "Al", "Al", "Al", "Al", "Al", "P", "P", "P", "P", "P", "P", "Al", "Al", "Al", "Al", "Al", "Al", "P", "P", "P", "P", "P", "P", "Al", "Al", "Al", "Al", "Al", "Al", "P", "P", "P", "P", "P", "P", "Al", "Al", "Al", "Al", "Al", "Al", "P", "P", "P", "P", "P", "P", "Al", "Al", "Al", "Al", "Al", "Al", "P", "P", "P", "P", "P", "P", "Al", "Al", "Al", "Al", "Al", "Al", "P", "P", "P", "P", "P", "P", "Al", "Al", "Al", "Al", "Al", "Al", "P", "P", "P", "P", "P", "P", "Be", "Be", "Be", "Be", "Be", "Be", "Be", "Be", "Be", "Be", "Be", "Be", "Be", "Be", "Be", "Be", "Be", "Be", "Be", "Be", "Be", "Be", "Be", "Be", "Be", "Be", "Be", "Be", "Be", "Be", "Be", "Be", "Be", "Be", "Be", "Be", "Be", "Be", "Be", "Be", "Be", "Be", "Be", "Be", "Be", "Be", "Be", "Be", "Be", "Be", "Be", "Be", "Be", "Be", "Be", "Be", "Be", "Be", "Be", "Be", "Be", "Be", "Be", "Be", "Be", "Be", "Be", "Be", "Be", "Be", "Be", "Be", "Be", "Be", "Be", "Be", "Be", "Be", "Be", "Be", "Be", "Be", "Be", "Be", "Be"], "cartesian_positions_angstrom": [[2.262, 8.605, -14.759], [1.572, 10.7, -14.729], [5.105, 0.148, -14.692], [6.454, 7.554, -14.745], [5.778, 9.657, -14.713], [0.844, 1.192, -14.651], [7.219, 5.464, -14.609], [3.646, 4.389, -14.586], [2.963, 6.498, -14.667], [4.374, 2.278, -14.546], [0.138, 3.333, -14.528], [2.561, 1.741, -13.396], [5.438, 4.881, -13.425], [3.343, 11.228, -13.403], [0.498, 8.085, -13.43], [6.85, 0.686, -13.385], [3.992, 9.093, -13.38], [1.244, 5.945, -13.366], [4.716, 6.995, -13.404], [7.576, 10.214, -13.342], [6.12, 2.787, -13.264], [1.922, 3.838, -13.201], [6.09, 8.557, -12.807], [5.466, 10.755, -12.78], [1.292, 0.13, -12.77], [2.548, 7.585, -12.813], [6.828, 6.525, -12.722], [1.924, 9.65, -12.766], [4.754, 1.18, -12.659], [0.423, 2.226, -12.587], [3.337, 5.45, -12.531], [4.03, 3.258, -12.5], [7.516, 4.477, -12.51], [5.418, 5.216, -11.466], [2.148, 2.394, -11.43], [7.373, 11.338, -11.346], [4.213, 8.024, -11.371], [3.859, 11.368, -11.293], [7.664, 7.968, -11.32], [5.816, 9.648, -11.04], [7.516, 5.85, -10.535], [4.012, 1.842, -10.482], [0.17, 1.661, -10.412], [3.805, 6.114, -10.37], [7.709, 9.637, -10.023], [3.905, 9.702, -10.016], [1.813, 5.748, -9.096], [5.944, 2.044, -9.046], [5.733, 5.872, -8.937], [2.021, 1.8, -8.926], [1.936, 9.611, -8.729], [5.812, 9.716, -8.571], [1.936, 3.828, -7.658], [5.808, 3.915, -7.594], [1.873, 7.599, -7.541], [5.859, 0.171, -7.502], [1.997, 11.581, -7.456], [5.762, 7.695, -7.426], [3.934, 0.02, -6.131], [3.861, 3.872, -6.212], [3.802, 7.71, -6.144], [0.032, 0.022, -6.137], [0.013, 3.869, -6.209], [-0.016, 7.718, -6.133], [3.869, 1.935, -4.788], [3.869, 5.804, -4.788], [3.869, 9.673, -4.788], [0.0, 1.935, -4.788], [0.0, 5.804, -4.788], [0.0, 9.673, -4.788], [5.804, 9.673, -3.42], [5.804, 1.935, -3.42], [5.804, 5.804, -3.42], [1.935, 9.673, -3.42], [1.935, 1.935, -3.42], [1.935, 5.804, -3.42], [5.804, 11.608, -2.052], [5.804, 3.869, -2.052], [5.804, 7.738, -2.052], [1.935, 11.608, -2.052], [1.935, 3.869, -2.052], [1.935, 7.738, -2.052], [0.0, 7.738, -0.684], [0.0, 0.0, -0.684], [0.0, 3.869, -0.684], [3.869, 7.738, -0.684], [3.869, 0.0, -0.684], [3.869, 3.869, -0.684], [0.0, 9.673, 0.684], [0.0, 1.935, 0.684], [0.0, 5.804, 0.684], [3.869, 9.673, 0.684], [3.869, 1.935, 0.684], [3.869, 5.804, 0.684], [1.935, 5.804, 2.052], [1.935, 9.673, 2.052], [1.935, 1.935, 2.052], [5.804, 5.804, 2.052], [5.804, 9.673, 2.052], [5.804, 1.935, 2.052], [1.935, 7.738, 3.42], [1.935, 11.608, 3.42], [1.935, 3.869, 3.42], [5.804, 7.738, 3.42], [5.804, 11.608, 3.42], [5.804, 3.869, 3.42], [3.869, 3.869, 4.788], [3.869, 7.738, 4.788], [3.869, 0.0, 4.788], [7.738, 3.869, 4.788], [7.738, 7.738, 4.788], [7.738, 0.0, 4.788], [3.876, 5.819, 6.152], [3.858, 9.66, 6.155], [3.867, 1.934, 6.176], [7.748, 5.817, 6.147], [7.726, 9.665, 6.152], [7.737, 1.933, 6.181], [5.816, 5.855, 7.518], [1.92, 9.633, 7.526], [5.792, 9.635, 7.53], [1.939, 5.853, 7.524], [1.936, 1.937, 7.568], [5.798, 1.931, 7.567], [5.89, 3.936, 8.867], [1.852, 11.549, 8.89], [2.015, 3.936, 8.881], [5.704, 11.549, 8.9], [5.821, 7.741, 8.963], [1.913, 7.744, 8.964], [0.091, 4.006, 10.247], [7.637, 11.48, 10.256], [3.977, 4.004, 10.235], [3.754, 11.473, 10.284], [3.866, 7.742, 10.331], [-0.002, 7.736, 10.415], [7.709, 1.941, 11.348], [3.864, 1.952, 11.364], [4.136, 5.861, 11.768], [3.595, 9.614, 11.803], [0.261, 5.806, 11.81], [7.468, 9.665, 11.806], [1.904, 1.997, 12.364], [5.771, 1.811, 12.439], [2.29, 5.678, 12.854], [5.449, 9.845, 12.874], [6.121, 5.789, 12.895], [1.598, 9.693, 12.905], [3.789, 2.412, 13.397], [7.733, 1.915, 13.421], [4.254, 6.493, 14.107], [3.538, 8.863, 14.104], [0.669, 5.514, 14.219], [7.135, 9.835, 14.19], [1.503, 3.382, 14.299], [6.332, 0.378, 14.32], [4.973, 4.374, 14.4], [0.036, 7.671, 14.347], [2.805, 10.947, 14.416], [2.141, 1.41, 14.44], [5.686, 2.379, 14.477], [5.66, 8.228, 14.77], [2.133, 7.119, 14.8], [0.727, 11.455, 14.882], [7.082, 3.916, 14.937], [2.817, 5.013, 14.946], [4.983, 10.365, 14.957], [6.317, 6.044, 14.98], [1.467, 9.298, 14.971], [4.246, 0.871, 15.014], [3.538, 2.941, 15.264], [0.049, 1.889, 15.319], [3.903, 7.666, 16.135], [0.39, 6.573, 16.211], [7.406, 8.774, 16.197], [4.58, 5.523, 16.263], [1.081, 4.457, 16.289], [6.734, 10.898, 16.276], [3.216, 9.804, 16.236], [2.478, 0.343, 16.335], [5.349, 3.436, 16.38], [5.987, 1.341, 16.383], [1.799, 2.413, 16.417], [5.312, 9.269, 16.866], [1.792, 8.197, 16.829], [6.001, 7.152, 16.83], [4.602, 11.367, 16.938], [1.108, 10.326, 16.884], [3.901, 1.872, 17.056], [0.385, 0.816, 17.047], [3.193, 4.0, 17.033], [7.423, 2.935, 17.078], [2.482, 6.093, 16.872], [6.706, 5.038, 16.931], [3.552, 8.737, 18.173], [0.025, 7.671, 18.187], [4.246, 6.604, 18.185], [2.854, 10.859, 18.254], [7.08, 9.796, 18.201], [2.142, 1.354, 18.326], [6.357, 0.303, 18.285], [1.439, 3.458, 18.338], [5.66, 2.403, 18.337], [0.731, 5.545, 18.22], [4.963, 4.501, 18.299], [4.957, 10.306, 18.869], [1.449, 9.252, 18.831], [5.656, 8.205, 18.816], [4.25, 0.815, 18.938], [0.743, 11.359, 18.886], [3.549, 2.931, 18.989], [0.025, 1.872, 18.978], [2.841, 5.055, 18.912], [7.075, 3.992, 18.964], [2.138, 7.15, 18.807], [6.365, 6.102, 18.858], [3.211, 9.789, 20.173], [7.413, 8.735, 20.153], [3.885, 7.658, 20.143], [2.494, 0.301, 20.236], [6.73, 10.853, 20.202], [1.777, 2.404, 20.276], [6.01, 1.354, 20.242], [1.096, 4.509, 20.246], [5.319, 3.444, 20.263], [0.392, 6.602, 20.175], [4.607, 5.555, 20.187]]}}, {"contact_face": "(0001)", "contact_strains_percent": [2.5, -1.3], "area_angstrom2": 89.8, "formula": "Al48Be163P54", "electron_barrier_eV": 0.53, "hole_barrier_eV": 1.72, "interface_energy_J_per_m2": 1.9, "rough_electron_barriers_at_the_semiconductors_upper_and_lower_faces_from_the_field_in_its_middle_eV": [0.62, 0.45], "k_mesh": [4, 2, 1], "largest_force_eV_per_angstrom": 0.105, "relaxation_settled": true, "thickest_mixed_layer_angstrom": 0.0, "contact_atoms": 163, "contact_atoms_over_3.6_angstrom_from_the_semiconductors": 118, "structure_from_the_learned_potential": {"lattice_angstrom": [[7.738, 0.0, 0.0], [0.0, 11.608, 0.0], [-0.735, 3.856, 38.03]], "species": ["Be", "Be", "Be", "Be", "Be", "Be", "Be", "Be", "Be", "Be", "Be", "Be", "Be", "Be", "Be", "Be", "Be", "Be", "Be", "Be", "Be", "Be", "Be", "Be", "Be", "Be", "Be", "Be", "Be", "Be", "Be", "Be", "Be", "Be", "Be", "Be", "Be", "Be", "Be", "Be", "P", "P", "P", "P", "P", "P", "Be", "Al", "Al", "Al", "Al", "Al", "Al", "P", "P", "P", "P", "P", "P", "Al", "Al", "Al", "Al", "Al", "Al", "P", "P", "P", "P", "P", "P", "Al", "Al", "Al", "Al", "Al", "Al", "P", "P", "P", "P", "P", "P", "Al", "Al", "Al", "Al", "Al", "Al", "P", "P", "P", "P", "P", "P", "Al", "Al", "Al", "Al", "Al", "Al", "P", "P", "P", "P", "P", "P", "Al", "Al", "Al", "Al", "Al", "Al", "P", "P", "P", "P", "P", "P", "Al", "Al", "Al", "Al", "Al", "Al", "P", "P", "P", "P", "P", "P", "Al", "Al", "Al", "Al", "Al", "Al", "P", "P", "P", "P", "P", "P", "Be", "Be", "Be", "Be", "Be", "Be", "Be", "Be", "Be", "Be", "Be", "Be", "Be", "Be", "Be", "Be", "Be", "Be", "Be", "Be", "Be", "Be", "Be", "Be", "Be", "Be", "Be", "Be", "Be", "Be", "Be", "Be", "Be", "Be", "Be", "Be", "Be", "Be", "Be", "Be", "Be", "Be", "Be", "Be", "Be", "Be", "Be", "Be", "Be", "Be", "Be", "Be", "Be", "Be", "Be", "Be", "Be", "Be", "Be", "Be", "Be", "Be", "Be", "Be", "Be", "Be", "Be", "Be", "Be", "Be", "Be", "Be", "Be", "Be", "Be", "Be", "Be", "Be", "Be", "Be", "Be", "Be", "Be", "Be", "Be", "Be", "Be", "Be", "Be", "Be", "Be", "Be", "Be", "Be", "Be", "Be", "Be", "Be", "Be", "Be", "Be", "Be", "Be", "Be", "Be", "Be", "Be", "Be", "Be", "Be", "Be", "Be", "Be", "Be", "Be", "Be", "Be", "Be", "Be", "Be", "Be", "Be"], "cartesian_positions_angstrom": [[7.472, 2.32, -13.841], [7.472, 9.291, -13.842], [3.605, 2.314, -13.845], [3.605, 9.296, -13.846], [5.543, 10.443, -13.835], [5.543, 1.168, -13.835], [1.665, 1.16, -13.844], [1.666, 10.451, -13.846], [3.62, 11.609, -13.855], [1.664, 5.806, -13.789], [7.497, 6.985, -13.781], [3.622, 6.99, -13.786], [1.671, 8.129, -13.8], [7.496, 4.627, -13.78], [3.621, 4.621, -13.785], [5.525, 5.806, -13.781], [1.67, 3.481, -13.798], [5.541, 8.125, -13.795], [7.5, 11.609, -13.782], [5.54, 3.484, -13.794], [6.877, 5.81, -12.058], [1.045, 9.302, -12.082], [1.044, 2.307, -12.08], [3.004, 5.81, -12.061], [4.929, 11.608, -12.099], [4.927, 2.302, -12.064], [4.928, 9.305, -12.064], [2.963, 1.103, -12.101], [2.964, 10.504, -12.101], [6.826, 10.505, -12.03], [6.825, 1.103, -12.026], [1.083, 6.978, -11.95], [4.935, 6.969, -11.95], [1.083, 4.632, -11.949], [4.935, 4.639, -11.95], [2.986, 8.192, -11.963], [2.985, 3.416, -11.96], [6.854, 3.456, -11.938], [6.855, 8.154, -11.936], [1.1, 11.607, -11.961], [7.564, 2.142, -10.3], [7.569, 9.475, -10.301], [0.296, 5.8, -10.267], [4.146, 5.797, -10.252], [3.728, 2.006, -10.221], [3.732, 9.602, -10.221], [2.982, 11.608, -10.317], [1.763, 2.074, -8.896], [1.766, 9.537, -8.895], [2.155, 5.803, -8.888], [6.037, 5.802, -8.9], [5.725, 9.631, -8.876], [5.722, 1.976, -8.877], [1.867, 0.002, -7.656], [5.746, 0.0, -7.564], [5.839, 7.719, -7.506], [5.834, 3.888, -7.505], [1.958, 3.912, -7.473], [1.963, 7.697, -7.474], [3.809, 0.0, -6.181], [3.902, 3.874, -6.129], [3.905, 7.735, -6.129], [-0.044, 0.0, -6.174], [0.012, 3.877, -6.124], [0.016, 7.731, -6.124], [3.869, 1.935, -4.788], [3.869, 5.804, -4.788], [3.869, 9.673, -4.788], [0.0, 1.935, -4.788], [0.0, 5.804, -4.788], [0.0, 9.673, -4.788], [5.804, 9.673, -3.42], [5.804, 1.935, -3.42], [5.804, 5.804, -3.42], [1.935, 9.673, -3.42], [1.935, 1.935, -3.42], [1.935, 5.804, -3.42], [5.804, 11.608, -2.052], [5.804, 3.869, -2.052], [5.804, 7.738, -2.052], [1.935, 11.608, -2.052], [1.935, 3.869, -2.052], [1.935, 7.738, -2.052], [0.0, 7.738, -0.684], [0.0, 0.0, -0.684], [0.0, 3.869, -0.684], [3.869, 7.738, -0.684], [3.869, 0.0, -0.684], [3.869, 3.869, -0.684], [0.0, 9.673, 0.684], [0.0, 1.935, 0.684], [0.0, 5.804, 0.684], [3.869, 9.673, 0.684], [3.869, 1.935, 0.684], [3.869, 5.804, 0.684], [1.935, 5.804, 2.052], [1.935, 9.673, 2.052], [1.935, 1.935, 2.052], [5.804, 5.804, 2.052], [5.804, 9.673, 2.052], [5.804, 1.935, 2.052], [1.935, 7.738, 3.42], [1.935, 11.608, 3.42], [1.935, 3.869, 3.42], [5.804, 7.738, 3.42], [5.804, 11.608, 3.42], [5.804, 3.869, 3.42], [3.869, 3.869, 4.788], [3.869, 7.738, 4.788], [3.869, 0.0, 4.788], [7.738, 3.869, 4.788], [7.738, 7.738, 4.788], [7.738, 0.0, 4.788], [3.843, 5.803, 6.174], [3.904, 9.673, 6.156], [3.845, 1.934, 6.174], [7.728, 5.81, 6.161], [7.769, 9.673, 6.168], [7.729, 1.928, 6.161], [5.793, 1.918, 7.514], [5.791, 5.82, 7.513], [1.982, 9.672, 7.517], [5.833, 9.672, 7.526], [1.907, 1.926, 7.544], [1.905, 5.812, 7.543], [5.785, 3.869, 8.861], [1.838, 3.869, 8.921], [1.98, 11.588, 8.916], [1.972, 7.756, 8.917], [5.819, 7.744, 8.916], [5.825, 11.6, 8.916], [3.809, 3.872, 10.199], [0.036, 11.511, 10.259], [0.028, 7.83, 10.26], [3.898, 7.764, 10.311], [3.906, 11.583, 10.313], [7.683, 3.868, 10.378], [4.025, 1.975, 11.638], [4.033, 5.77, 11.637], [0.176, 1.767, 11.697], [0.179, 5.97, 11.703], [7.585, 9.671, 11.708], [3.738, 9.673, 11.708], [6.031, 2.721, 11.852], [6.033, 5.016, 11.852], [2.892, 10.815, 13.446], [2.893, 8.52, 13.449], [6.753, 10.814, 13.451], [6.754, 8.519, 13.454], [2.912, 6.175, 13.477], [2.911, 1.547, 13.477], [0.98, 9.667, 13.476], [0.984, 2.74, 13.486], [0.987, 4.987, 13.489], [4.846, 9.666, 13.494], [0.979, 7.314, 13.498], [0.976, 0.414, 13.5], [6.757, 1.516, 13.532], [6.758, 6.208, 13.536], [2.869, 3.861, 13.53], [4.842, 7.352, 13.566], [4.812, 2.694, 13.582], [4.814, 5.029, 13.582], [4.84, 0.372, 13.57], [6.698, 3.866, 13.588], [2.27, 9.666, 15.265], [6.143, 9.666, 15.267], [0.331, 8.497, 15.277], [0.33, 10.832, 15.278], [4.196, 3.861, 15.295], [0.323, 3.861, 15.294], [2.277, 2.682, 15.287], [2.277, 5.041, 15.288], [2.278, 0.377, 15.293], [2.279, 7.345, 15.294], [4.193, 10.818, 15.306], [4.193, 8.512, 15.305], [6.148, 0.376, 15.314], [6.148, 7.346, 15.315], [0.339, 1.544, 15.321], [0.34, 6.18, 15.322], [4.206, 1.526, 15.331], [4.206, 6.197, 15.331], [6.138, 2.693, 15.354], [6.138, 5.03, 15.355], [6.753, 10.819, 17.081], [2.878, 10.819, 17.08], [0.941, 0.374, 17.086], [6.752, 1.537, 17.097], [4.812, 0.371, 17.096], [2.878, 1.537, 17.082], [0.946, 2.696, 17.085], [6.751, 3.86, 17.117], [4.812, 2.697, 17.099], [2.875, 3.86, 17.088], [0.945, 5.024, 17.086], [6.752, 6.184, 17.098], [4.812, 5.023, 17.099], [2.878, 6.184, 17.082], [0.941, 7.347, 17.087], [6.753, 8.509, 17.081], [4.812, 7.349, 17.096], [2.878, 8.509, 17.08], [0.946, 9.664, 17.073], [4.818, 9.664, 17.084], [6.136, 0.373, 18.873], [2.267, 0.375, 18.866], [0.331, 1.536, 18.872], [6.136, 2.694, 18.877], [4.198, 1.534, 18.874], [2.267, 2.695, 18.865], [0.335, 3.86, 18.87], [6.136, 5.025, 18.878], [4.201, 3.86, 18.869], [2.267, 5.025, 18.865], [0.332, 6.184, 18.873], [6.137, 7.346, 18.874], [4.199, 6.185, 18.874], [2.267, 7.344, 18.867], [0.33, 8.506, 18.871], [6.133, 9.664, 18.868], [4.198, 8.507, 18.875], [2.263, 9.664, 18.865], [0.33, 10.821, 18.87], [4.198, 10.82, 18.875], [6.749, 10.82, 20.658], [2.879, 10.82, 20.656], [0.942, 0.373, 20.658], [6.746, 1.534, 20.649], [4.812, 0.373, 20.662], [2.878, 1.534, 20.645], [0.94, 2.694, 20.645], [6.743, 3.859, 20.656], [4.81, 2.693, 20.647], [2.875, 3.859, 20.64], [0.94, 5.023, 20.646], [6.747, 6.184, 20.65], [4.81, 5.024, 20.648], [2.878, 6.184, 20.646], [0.942, 7.345, 20.659], [6.749, 8.505, 20.659], [4.812, 7.345, 20.663], [2.88, 8.506, 20.657], [0.946, 9.663, 20.657], [4.815, 9.663, 20.661], [6.136, 0.371, 22.445], [2.266, 0.371, 22.44], [0.324, 1.534, 22.427], [6.132, 2.696, 22.428], [4.195, 1.536, 22.43], [2.26, 2.693, 22.413], [0.323, 3.858, 22.42], [6.132, 5.021, 22.428], [4.199, 3.858, 22.407], [2.26, 5.023, 22.414], [0.324, 6.182, 22.428], [6.136, 7.345, 22.446], [4.195, 6.181, 22.431], [2.266, 7.345, 22.442], [0.329, 8.507, 22.449], [6.134, 9.662, 22.45], [4.197, 8.506, 22.451], [2.266, 9.662, 22.447], [0.329, 10.817, 22.448], [4.197, 10.818, 22.45]]}, "structure_relaxed_in_r2scan": {"lattice_angstrom": [[7.738, 0.0, 0.0], [0.0, 11.608, 0.0], [-0.708, 3.859, 38.074]], "species": ["Be", "Be", "Be", "Be", "Be", "Be", "Be", "Be", "Be", "Be", "Be", "Be", "Be", "Be", "Be", "Be", "Be", "Be", "Be", "Be", "Be", "Be", "Be", "Be", "Be", "Be", "Be", "Be", "Be", "Be", "Be", "Be", "Be", "Be", "Be", "Be", "Be", "Be", "Be", "Be", "P", "P", "P", "P", "P", "P", "Be", "Al", "Al", "Al", "Al", "Al", "Al", "P", "P", "P", "P", "P", "P", "Al", "Al", "Al", "Al", "Al", "Al", "P", "P", "P", "P", "P", "P", "Al", "Al", "Al", "Al", "Al", "Al", "P", "P", "P", "P", "P", "P", "Al", "Al", "Al", "Al", "Al", "Al", "P", "P", "P", "P", "P", "P", "Al", "Al", "Al", "Al", "Al", "Al", "P", "P", "P", "P", "P", "P", "Al", "Al", "Al", "Al", "Al", "Al", "P", "P", "P", "P", "P", "P", "Al", "Al", "Al", "Al", "Al", "Al", "P", "P", "P", "P", "P", "P", "Al", "Al", "Al", "Al", "Al", "Al", "P", "P", "P", "P", "P", "P", "Be", "Be", "Be", "Be", "Be", "Be", "Be", "Be", "Be", "Be", "Be", "Be", "Be", "Be", "Be", "Be", "Be", "Be", "Be", "Be", "Be", "Be", "Be", "Be", "Be", "Be", "Be", "Be", "Be", "Be", "Be", "Be", "Be", "Be", "Be", "Be", "Be", "Be", "Be", "Be", "Be", "Be", "Be", "Be", "Be", "Be", "Be", "Be", "Be", "Be", "Be", "Be", "Be", "Be", "Be", "Be", "Be", "Be", "Be", "Be", "Be", "Be", "Be", "Be", "Be", "Be", "Be", "Be", "Be", "Be", "Be", "Be", "Be", "Be", "Be", "Be", "Be", "Be", "Be", "Be", "Be", "Be", "Be", "Be", "Be", "Be", "Be", "Be", "Be", "Be", "Be", "Be", "Be", "Be", "Be", "Be", "Be", "Be", "Be", "Be", "Be", "Be", "Be", "Be", "Be", "Be", "Be", "Be", "Be", "Be", "Be", "Be", "Be", "Be", "Be", "Be", "Be", "Be", "Be", "Be", "Be", "Be"], "cartesian_positions_angstrom": [[7.459, 2.311, -13.86], [7.459, 9.3, -13.86], [3.593, 2.311, -13.87], [3.593, 9.299, -13.87], [5.531, 10.435, -13.864], [5.532, 1.175, -13.864], [1.652, 1.163, -13.889], [1.652, 10.448, -13.889], [3.61, 11.609, -13.902], [1.663, 5.806, -13.8], [7.49, 6.981, -13.794], [3.615, 6.986, -13.795], [1.662, 8.129, -13.814], [7.49, 4.63, -13.795], [3.615, 4.625, -13.796], [5.528, 5.806, -13.799], [1.662, 3.481, -13.814], [5.534, 8.125, -13.805], [7.496, 11.609, -13.793], [5.534, 3.485, -13.805], [6.874, 5.805, -12.066], [1.038, 9.336, -12.114], [1.036, 2.274, -12.114], [3.002, 5.804, -12.074], [4.928, 11.609, -12.131], [4.911, 2.282, -12.104], [4.912, 9.328, -12.104], [2.949, 1.116, -12.167], [2.95, 10.494, -12.167], [6.819, 10.508, -12.042], [6.819, 1.103, -12.041], [1.08, 6.993, -11.965], [4.929, 6.975, -11.964], [1.079, 4.618, -11.964], [4.928, 4.636, -11.964], [2.972, 8.192, -12.007], [2.971, 3.419, -12.008], [6.831, 3.444, -11.98], [6.832, 8.168, -11.979], [1.125, 11.608, -12.057], [7.538, 2.189, -10.299], [7.54, 9.424, -10.299], [0.349, 5.806, -10.263], [4.194, 5.806, -10.242], [3.726, 2.026, -10.202], [3.727, 9.587, -10.202], [3.131, 11.609, -10.437], [1.742, 2.064, -8.914], [1.744, 9.547, -8.913], [2.2, 5.805, -8.899], [6.088, 5.804, -8.912], [5.712, 9.631, -8.875], [5.711, 1.977, -8.874], [1.847, 0.002, -7.638], [5.749, 0.0, -7.556], [5.848, 7.714, -7.503], [5.848, 3.894, -7.503], [1.972, 3.906, -7.482], [1.973, 7.704, -7.483], [3.802, 0.0, -6.197], [3.911, 3.873, -6.141], [3.912, 7.735, -6.141], [-0.048, 0.0, -6.178], [0.024, 3.876, -6.136], [0.025, 7.732, -6.136], [3.869, 1.935, -4.788], [3.869, 5.804, -4.788], [3.869, 9.673, -4.788], [0.0, 1.935, -4.788], [0.0, 5.804, -4.788], [0.0, 9.673, -4.788], [5.804, 9.673, -3.42], [5.804, 1.935, -3.42], [5.804, 5.804, -3.42], [1.935, 9.673, -3.42], [1.935, 1.935, -3.42], [1.935, 5.804, -3.42], [5.804, 11.608, -2.052], [5.804, 3.869, -2.052], [5.804, 7.738, -2.052], [1.935, 11.608, -2.052], [1.935, 3.869, -2.052], [1.935, 7.738, -2.052], [0.0, 7.738, -0.684], [0.0, 0.0, -0.684], [0.0, 3.869, -0.684], [3.869, 7.738, -0.684], [3.869, 0.0, -0.684], [3.869, 3.869, -0.684], [0.0, 9.673, 0.684], [0.0, 1.935, 0.684], [0.0, 5.804, 0.684], [3.869, 9.673, 0.684], [3.869, 1.935, 0.684], [3.869, 5.804, 0.684], [1.935, 5.804, 2.052], [1.935, 9.673, 2.052], [1.935, 1.935, 2.052], [5.804, 5.804, 2.052], [5.804, 9.673, 2.052], [5.804, 1.935, 2.052], [1.935, 7.738, 3.42], [1.935, 11.608, 3.42], [1.935, 3.869, 3.42], [5.804, 7.738, 3.42], [5.804, 11.608, 3.42], [5.804, 3.869, 3.42], [3.869, 3.869, 4.788], [3.869, 7.738, 4.788], [3.869, 0.0, 4.788], [7.738, 3.869, 4.788], [7.738, 7.738, 4.788], [7.738, 0.0, 4.788], [3.827, 5.809, 6.154], [3.9, 9.673, 6.153], [3.828, 1.929, 6.154], [7.73, 5.811, 6.147], [7.765, 9.673, 6.163], [7.73, 1.927, 6.147], [5.779, 1.919, 7.484], [5.779, 5.819, 7.484], [1.976, 9.672, 7.528], [5.831, 9.673, 7.535], [1.898, 1.933, 7.553], [1.898, 5.804, 7.553], [5.743, 3.869, 8.781], [1.798, 3.869, 8.946], [1.974, 11.595, 8.917], [1.972, 7.749, 8.918], [5.825, 7.732, 8.904], [5.826, 11.612, 8.904], [3.81, 3.871, 10.191], [0.031, 11.525, 10.279], [0.029, 7.815, 10.28], [3.907, 7.76, 10.316], [3.908, 11.587, 10.317], [7.571, 3.867, 10.367], [4.046, 1.981, 11.635], [4.052, 5.761, 11.636], [0.184, 1.782, 11.707], [0.186, 5.949, 11.708], [7.622, 9.67, 11.701], [3.793, 9.673, 11.703], [6.047, 2.764, 11.886], [6.049, 4.967, 11.886], [2.879, 10.802, 13.465], [2.881, 8.53, 13.465], [6.745, 10.799, 13.463], [6.747, 8.532, 13.463], [2.912, 6.186, 13.481], [2.912, 1.537, 13.48], [0.967, 9.666, 13.497], [0.983, 2.735, 13.497], [0.984, 4.989, 13.497], [4.834, 9.665, 13.529], [0.973, 7.328, 13.532], [0.972, 0.398, 13.531], [6.758, 1.518, 13.525], [6.761, 6.206, 13.526], [2.899, 3.86, 13.537], [4.818, 7.361, 13.594], [4.811, 2.687, 13.61], [4.811, 5.036, 13.61], [4.818, 0.361, 13.597], [6.684, 3.863, 13.626], [2.264, 9.665, 15.262], [6.137, 9.665, 15.267], [0.326, 8.503, 15.284], [0.326, 10.828, 15.284], [4.21, 3.861, 15.313], [0.314, 3.862, 15.288], [2.278, 2.676, 15.271], [2.279, 5.046, 15.271], [2.276, 0.376, 15.291], [2.277, 7.347, 15.291], [4.186, 10.808, 15.313], [4.186, 8.522, 15.312], [6.147, 0.372, 15.3], [6.148, 7.351, 15.299], [0.338, 1.551, 15.32], [0.34, 6.172, 15.32], [4.204, 1.525, 15.328], [4.204, 6.198, 15.329], [6.143, 2.692, 15.357], [6.142, 5.031, 15.358], [6.762, 10.821, 17.08], [2.886, 10.825, 17.082], [0.955, 0.374, 17.092], [6.761, 1.532, 17.087], [4.824, 0.369, 17.096], [2.883, 1.533, 17.075], [0.954, 2.702, 17.071], [6.763, 3.861, 17.127], [4.822, 2.705, 17.096], [2.897, 3.861, 17.078], [0.954, 5.02, 17.071], [6.761, 6.19, 17.088], [4.822, 5.017, 17.097], [2.883, 6.188, 17.075], [0.955, 7.348, 17.092], [6.763, 8.509, 17.08], [4.824, 7.353, 17.096], [2.886, 8.505, 17.082], [0.95, 9.665, 17.068], [4.822, 9.665, 17.08], [6.136, 0.372, 18.877], [2.266, 0.373, 18.875], [0.333, 1.537, 18.875], [6.138, 2.701, 18.884], [4.202, 1.533, 18.875], [2.268, 2.699, 18.857], [0.329, 3.861, 18.867], [6.138, 5.02, 18.884], [4.202, 3.861, 18.873], [2.268, 5.022, 18.857], [0.333, 6.184, 18.875], [6.136, 7.349, 18.877], [4.202, 6.188, 18.875], [2.266, 7.349, 18.875], [0.329, 8.504, 18.877], [6.135, 9.664, 18.866], [4.198, 8.506, 18.883], [2.268, 9.665, 18.863], [0.329, 10.825, 18.877], [4.198, 10.823, 18.883], [6.763, 10.82, 20.671], [2.893, 10.823, 20.673], [0.953, 0.373, 20.67], [6.76, 1.534, 20.656], [4.823, 0.374, 20.674], [2.889, 1.534, 20.653], [0.949, 2.695, 20.642], [6.758, 3.86, 20.68], [4.822, 2.695, 20.656], [2.888, 3.86, 20.65], [0.949, 5.025, 20.642], [6.76, 6.187, 20.656], [4.822, 5.026, 20.656], [2.889, 6.187, 20.653], [0.953, 7.348, 20.67], [6.763, 8.509, 20.671], [4.823, 7.347, 20.674], [2.892, 8.506, 20.673], [0.955, 9.664, 20.665], [4.826, 9.664, 20.67], [6.135, 0.371, 22.466], [2.264, 0.368, 22.46], [0.332, 1.53, 22.444], [6.135, 2.702, 22.45], [4.207, 1.533, 22.445], [2.264, 2.7, 22.421], [0.326, 3.86, 22.424], [6.136, 5.019, 22.45], [4.202, 3.86, 22.427], [2.264, 5.021, 22.422], [0.332, 6.19, 22.444], [6.135, 7.35, 22.466], [4.207, 6.188, 22.445], [2.264, 7.353, 22.46], [0.334, 8.51, 22.47], [6.138, 9.664, 22.467], [4.203, 8.51, 22.474], [2.271, 9.664, 22.466], [0.334, 10.819, 22.47], [4.203, 10.819, 22.474]]}}, {"contact_face": "(10-10)", "contact_strains_percent": [4.9, -3.5], "area_angstrom2": 89.8, "formula": "Al48Be123P54", "electron_barrier_eV": 0.37, "hole_barrier_eV": 1.89, "interface_energy_J_per_m2": 1.76, "rough_electron_barriers_at_the_semiconductors_upper_and_lower_faces_from_the_field_in_its_middle_eV": [0.62, 0.12], "k_mesh": [4, 2, 1], "largest_force_eV_per_angstrom": 0.07, "relaxation_settled": true, "thickest_mixed_layer_angstrom": 0.0, "contact_atoms": 123, "contact_atoms_over_3.6_angstrom_from_the_semiconductors": 73, "structure_from_the_learned_potential": {"lattice_angstrom": [[7.738, 0.0, 0.0], [0.0, 11.608, 0.0], [-2.464, -0.723, 35.085]], "species": ["Be", "Be", "Be", "Be", "Be", "Be", "Be", "Be", "Be", "Be", "Be", "Be", "Be", "Be", "Be", "Be", "Be", "Be", "Be", "Be", "Be", "Be", "Be", "Be", "Be", "Be", "Be", "Be", "Be", "Be", "Be", "Be", "Be", "Be", "Be", "Be", "Be", "Be", "Be", "Be", "Be", "P", "P", "P", "P", "P", "P", "Al", "Al", "Al", "Al", "Al", "Al", "P", "P", "P", "P", "P", "P", "Al", "Al", "Al", "Al", "Al", "Al", "P", "P", "P", "P", "P", "P", "Al", "Al", "Al", "Al", "Al", "Al", "P", "P", "P", "P", "P", "P", "Al", "Al", "Al", "Al", "Al", "Al", "P", "P", "P", "P", "P", "P", "Al", "Al", "Al", "Al", "Al", "Al", "P", "P", "P", "P", "P", "P", "Al", "Al", "Al", "Al", "Al", "Al", "P", "P", "P", "P", "P", "P", "Al", "Al", "Al", "Al", "Al", "Al", "P", "P", "P", "P", "P", "P", "Al", "Al", "Al", "Al", "Al", "Al", "P", "P", "P", "P", "P", "P", "Be", "Be", "Be", "Be", "Be", "Be", "Be", "Be", "Be", "Be", "Be", "Be", "Be", "Be", "Be", "Be", "Be", "Be", "Be", "Be", "Be", "Be", "Be", "Be", "Be", "Be", "Be", "Be", "Be", "Be", "Be", "Be", "Be", "Be", "Be", "Be", "Be", "Be", "Be", "Be", "Be", "Be", "Be", "Be", "Be", "Be", "Be", "Be", "Be", "Be", "Be", "Be", "Be", "Be", "Be", "Be", "Be", "Be", "Be", "Be", "Be", "Be", "Be", "Be", "Be", "Be", "Be", "Be", "Be", "Be", "Be", "Be", "Be", "Be", "Be", "Be", "Be", "Be", "Be", "Be", "Be", "Be"], "cartesian_positions_angstrom": [[6.118, 3.725, -14.826], [5.459, 7.932, -14.822], [6.822, 11.116, -14.8], [4.761, 0.535, -14.796], [7.536, 6.857, -14.698], [0.536, 2.636, -14.732], [4.053, 4.792, -14.701], [1.202, 10.07, -14.659], [3.325, 9.004, -14.725], [2.657, 1.569, -14.654], [1.928, 5.821, -14.623], [6.133, 9.546, -13.572], [5.444, 2.108, -13.57], [0.558, 8.412, -13.428], [3.98, 10.657, -13.467], [3.295, 3.232, -13.437], [4.758, 6.39, -13.429], [6.822, 5.266, -13.424], [1.19, 4.267, -13.323], [7.583, 1.002, -13.451], [2.659, 7.384, -13.322], [1.911, 0.028, -13.185], [7.136, 3.167, -12.994], [5.186, 4.114, -12.791], [6.397, 7.542, -12.787], [2.322, 9.48, -12.742], [5.79, 0.009, -12.736], [7.855, 10.442, -12.666], [4.445, 8.496, -12.963], [3.728, 1.206, -12.641], [1.519, 2.175, -12.739], [0.75, 6.371, -12.544], [3.103, 5.269, -12.547], [5.806, 2.031, -11.509], [5.855, 9.57, -11.501], [-0.102, 4.403, -11.385], [3.98, 7.21, -11.386], [3.631, 3.41, -11.336], [0.02, 0.527, -11.359], [3.876, 11.095, -11.364], [0.228, 8.206, -11.322], [3.917, 9.244, -10.29], [3.778, 5.399, -10.299], [7.741, 10.092, -10.298], [-0.039, 2.372, -10.278], [0.102, 6.21, -10.295], [3.869, 1.528, -10.304], [5.807, 5.806, -9.03], [1.94, 5.802, -8.859], [1.968, 9.653, -8.895], [5.798, 9.675, -8.828], [5.811, 1.937, -8.83], [1.909, 1.95, -8.889], [5.785, 3.914, -7.558], [5.824, 7.696, -7.557], [1.935, 11.606, -7.552], [1.955, 7.744, -7.51], [5.802, 11.609, -7.496], [1.919, 3.863, -7.508], [3.86, 0.006, -6.135], [3.866, 3.881, -6.146], [3.896, 7.743, -6.147], [0.008, -0.007, -6.137], [-0.024, 3.866, -6.148], [0.006, 7.728, -6.147], [3.869, 1.935, -4.788], [3.869, 5.804, -4.788], [3.869, 9.673, -4.788], [0.0, 1.935, -4.788], [0.0, 5.804, -4.788], [0.0, 9.673, -4.788], [5.804, 9.673, -3.42], [5.804, 1.935, -3.42], [5.804, 5.804, -3.42], [1.935, 9.673, -3.42], [1.935, 1.935, -3.42], [1.935, 5.804, -3.42], [5.804, 11.608, -2.052], [5.804, 3.869, -2.052], [5.804, 7.738, -2.052], [1.935, 11.608, -2.052], [1.935, 3.869, -2.052], [1.935, 7.738, -2.052], [0.0, 7.738, -0.684], [0.0, 0.0, -0.684], [0.0, 3.869, -0.684], [3.869, 7.738, -0.684], [3.869, 0.0, -0.684], [3.869, 3.869, -0.684], [0.0, 9.673, 0.684], [0.0, 1.935, 0.684], [0.0, 5.804, 0.684], [3.869, 9.673, 0.684], [3.869, 1.935, 0.684], [3.869, 5.804, 0.684], [1.935, 5.804, 2.052], [1.935, 9.673, 2.052], [1.935, 1.935, 2.052], [5.804, 5.804, 2.052], [5.804, 9.673, 2.052], [5.804, 1.935, 2.052], [1.935, 7.738, 3.42], [1.935, 11.608, 3.42], [1.935, 3.869, 3.42], [5.804, 7.738, 3.42], [5.804, 11.608, 3.42], [5.804, 3.869, 3.42], [3.869, 3.869, 4.788], [3.869, 7.738, 4.788], [3.869, 0.0, 4.788], [7.738, 3.869, 4.788], [7.738, 7.738, 4.788], [7.738, 0.0, 4.788], [3.85, 5.817, 6.169], [3.899, 9.68, 6.174], [3.875, 1.934, 6.15], [7.708, 5.796, 6.174], [7.758, 9.659, 6.168], [7.73, 1.936, 6.15], [1.933, 1.932, 7.487], [5.803, 1.933, 7.52], [1.907, 5.811, 7.527], [1.962, 9.661, 7.527], [5.837, 9.664, 7.553], [5.773, 5.814, 7.554], [2.021, 0.01, 8.864], [1.848, 3.854, 8.864], [5.623, 3.85, 8.911], [5.986, 0.019, 8.914], [1.932, 7.735, 8.936], [5.803, 7.74, 8.962], [7.605, 4.005, 10.128], [4.003, 11.474, 10.125], [0.026, 7.969, 10.325], [3.84, 7.498, 10.322], [3.686, 3.663, 10.341], [0.187, 0.204, 10.345], [4.113, 9.483, 11.524], [7.49, 5.99, 11.54], [7.709, 2.254, 11.708], [3.89, 1.614, 11.71], [3.646, 5.512, 11.799], [0.218, 9.96, 11.802], [5.955, 9.578, 12.57], [5.639, 5.911, 12.576], [0.542, 4.309, 12.572], [3.343, 11.155, 12.569], [5.799, 1.946, 12.613], [2.345, 5.571, 13.636], [1.516, 9.906, 13.643], [3.752, 8.913, 13.7], [0.114, 6.563, 13.708], [3.066, 1.378, 13.752], [0.791, 2.483, 13.755], [7.171, 10.918, 13.797], [4.431, 4.556, 13.796], [5.1, 0.249, 14.017], [6.498, 3.619, 14.029], [5.801, 7.739, 14.036], [1.93, 7.734, 14.428], [7.594, 8.725, 14.485], [4.012, 6.746, 14.468], [2.656, 3.499, 14.474], [1.197, 0.368, 14.485], [4.799, 2.48, 14.569], [6.801, 1.39, 14.574], [0.616, 4.513, 14.612], [3.243, 10.961, 14.603], [5.539, 9.815, 14.663], [6.064, 5.66, 14.666], [3.345, 5.111, 15.728], [0.512, 10.364, 15.736], [1.928, 1.934, 15.743], [1.229, 6.163, 15.773], [2.625, 9.31, 15.764], [4.04, 0.903, 15.864], [7.56, 2.966, 15.875], [4.72, 8.271, 15.885], [6.878, 7.198, 15.894], [6.162, 11.419, 15.951], [5.44, 4.054, 15.958], [2.95, 7.232, 16.438], [4.373, 10.392, 16.44], [2.244, 11.448, 16.446], [3.672, 3.001, 16.45], [5.068, 6.189, 16.496], [6.536, 9.28, 16.501], [5.805, 1.934, 16.516], [7.228, 5.081, 16.468], [0.906, 8.236, 16.456], [0.184, 0.868, 16.475], [1.612, 4.027, 16.459], [3.683, 8.794, 17.778], [5.092, 0.348, 17.842], [2.97, 1.423, 17.778], [4.371, 4.576, 17.809], [5.805, 7.73, 17.861], [7.219, 10.896, 17.831], [6.516, 3.513, 17.867], [0.165, 6.68, 17.814], [1.552, 9.852, 17.765], [0.865, 2.463, 17.795], [2.279, 5.641, 17.771], [4.03, 6.689, 18.38], [5.46, 9.84, 18.4], [3.314, 10.91, 18.352], [4.739, 2.465, 18.376], [6.145, 5.619, 18.426], [7.563, 8.78, 18.42], [6.867, 1.393, 18.425], [0.535, 4.572, 18.422], [1.918, 7.746, 18.379], [1.217, 0.358, 18.406], [2.618, 3.526, 18.384], [4.762, 8.251, 19.742], [6.157, 11.419, 19.763], [4.045, 0.868, 19.704], [5.446, 4.039, 19.779], [6.856, 7.192, 19.791], [0.509, 10.385, 19.735], [7.553, 3.008, 19.786], [1.213, 6.163, 19.759], [2.603, 9.342, 19.696], [1.892, 1.955, 19.727], [3.323, 5.108, 19.705]]}, "structure_relaxed_in_r2scan": {"lattice_angstrom": [[7.738, 0.0, 0.0], [0.0, 11.608, 0.0], [-2.454, -0.723, 35.097]], "species": ["Be", "Be", "Be", "Be", "Be", "Be", "Be", "Be", "Be", "Be", "Be", "Be", "Be", "Be", "Be", "Be", "Be", "Be", "Be", "Be", "Be", "Be", "Be", "Be", "Be", "Be", "Be", "Be", "Be", "Be", "Be", "Be", "Be", "Be", "Be", "Be", "Be", "Be", "Be", "Be", "Be", "P", "P", "P", "P", "P", "P", "Al", "Al", "Al", "Al", "Al", "Al", "P", "P", "P", "P", "P", "P", "Al", "Al", "Al", "Al", "Al", "Al", "P", "P", "P", "P", "P", "P", "Al", "Al", "Al", "Al", "Al", "Al", "P", "P", "P", "P", "P", "P", "Al", "Al", "Al", "Al", "Al", "Al", "P", "P", "P", "P", "P", "P", "Al", "Al", "Al", "Al", "Al", "Al", "P", "P", "P", "P", "P", "P", "Al", "Al", "Al", "Al", "Al", "Al", "P", "P", "P", "P", "P", "P", "Al", "Al", "Al", "Al", "Al", "Al", "P", "P", "P", "P", "P", "P", "Al", "Al", "Al", "Al", "Al", "Al", "P", "P", "P", "P", "P", "P", "Be", "Be", "Be", "Be", "Be", "Be", "Be", "Be", "Be", "Be", "Be", "Be", "Be", "Be", "Be", "Be", "Be", "Be", "Be", "Be", "Be", "Be", "Be", "Be", "Be", "Be", "Be", "Be", "Be", "Be", "Be", "Be", "Be", "Be", "Be", "Be", "Be", "Be", "Be", "Be", "Be", "Be", "Be", "Be", "Be", "Be", "Be", "Be", "Be", "Be", "Be", "Be", "Be", "Be", "Be", "Be", "Be", "Be", "Be", "Be", "Be", "Be", "Be", "Be", "Be", "Be", "Be", "Be", "Be", "Be", "Be", "Be", "Be", "Be", "Be", "Be", "Be", "Be", "Be", "Be", "Be", "Be"], "cartesian_positions_angstrom": [[6.101, 3.741, -14.849], [5.473, 7.91, -14.842], [6.801, 11.133, -14.845], [4.763, 0.525, -14.837], [7.513, 6.872, -14.76], [0.531, 2.641, -14.809], [4.056, 4.782, -14.758], [1.21, 10.058, -14.703], [3.313, 9.003, -14.776], [2.653, 1.573, -14.698], [1.926, 5.824, -14.649], [6.115, 9.558, -13.622], [5.456, 2.09, -13.614], [0.5, 8.421, -13.441], [4.018, 10.634, -13.452], [3.343, 3.226, -13.446], [4.785, 6.35, -13.434], [6.803, 5.296, -13.425], [1.184, 4.279, -13.338], [7.546, 1.026, -13.447], [2.666, 7.37, -13.333], [1.922, 0.021, -13.24], [7.142, 3.178, -13.088], [5.206, 4.098, -12.838], [6.371, 7.556, -12.811], [2.292, 9.46, -12.814], [5.796, 0.005, -12.707], [7.838, 10.474, -12.778], [4.441, 8.474, -13.066], [3.742, 1.165, -12.753], [1.546, 2.189, -12.83], [0.75, 6.397, -12.595], [3.106, 5.25, -12.593], [5.861, 2.034, -11.59], [5.803, 9.547, -11.576], [-0.123, 4.306, -11.39], [4.004, 7.304, -11.389], [3.739, 3.452, -11.336], [-0.061, 0.452, -11.336], [3.935, 11.167, -11.33], [0.116, 8.159, -11.323], [3.879, 9.307, -10.262], [3.777, 5.474, -10.31], [7.744, 10.041, -10.272], [-0.015, 2.308, -10.253], [0.103, 6.135, -10.309], [3.862, 1.582, -10.267], [5.808, 5.809, -9.056], [1.939, 5.801, -8.869], [1.949, 9.657, -8.855], [5.796, 9.674, -8.834], [5.803, 1.945, -8.828], [1.922, 1.943, -8.854], [5.794, 3.927, -7.557], [5.816, 7.691, -7.56], [1.932, 11.604, -7.515], [1.941, 7.732, -7.498], [5.802, 11.611, -7.492], [1.928, 3.87, -7.5], [3.86, 0.006, -6.139], [3.872, 3.881, -6.157], [3.888, 7.742, -6.16], [0.005, -0.006, -6.139], [-0.018, 3.866, -6.159], [-0.004, 7.726, -6.157], [3.869, 1.935, -4.788], [3.869, 5.804, -4.788], [3.869, 9.673, -4.788], [0.0, 1.935, -4.788], [0.0, 5.804, -4.788], [0.0, 9.673, -4.788], [5.804, 9.673, -3.42], [5.804, 1.935, -3.42], [5.804, 5.804, -3.42], [1.935, 9.673, -3.42], [1.935, 1.935, -3.42], [1.935, 5.804, -3.42], [5.804, 11.608, -2.052], [5.804, 3.869, -2.052], [5.804, 7.738, -2.052], [1.935, 11.608, -2.052], [1.935, 3.869, -2.052], [1.935, 7.738, -2.052], [0.0, 7.738, -0.684], [0.0, 0.0, -0.684], [0.0, 3.869, -0.684], [3.869, 7.738, -0.684], [3.869, 0.0, -0.684], [3.869, 3.869, -0.684], [0.0, 9.673, 0.684], [0.0, 1.935, 0.684], [0.0, 5.804, 0.684], [3.869, 9.673, 0.684], [3.869, 1.935, 0.684], [3.869, 5.804, 0.684], [1.935, 5.804, 2.052], [1.935, 9.673, 2.052], [1.935, 1.935, 2.052], [5.804, 5.804, 2.052], [5.804, 9.673, 2.052], [5.804, 1.935, 2.052], [1.935, 7.738, 3.42], [1.935, 11.608, 3.42], [1.935, 3.869, 3.42], [5.804, 7.738, 3.42], [5.804, 11.608, 3.42], [5.804, 3.869, 3.42], [3.869, 3.869, 4.788], [3.869, 7.738, 4.788], [3.869, 0.0, 4.788], [7.738, 3.869, 4.788], [7.738, 7.738, 4.788], [7.738, 0.0, 4.788], [3.848, 5.817, 6.158], [3.899, 9.68, 6.164], [3.873, 1.934, 6.141], [7.706, 5.796, 6.163], [7.756, 9.659, 6.158], [7.73, 1.935, 6.141], [1.932, 1.936, 7.498], [5.8, 1.936, 7.525], [1.906, 5.814, 7.531], [1.96, 9.661, 7.531], [5.834, 9.659, 7.561], [5.77, 5.816, 7.56], [2.011, 0.009, 8.86], [1.846, 3.862, 8.864], [5.616, 3.852, 8.901], [5.983, 0.019, 8.899], [1.932, 7.737, 8.923], [5.802, 7.736, 8.962], [7.593, 4.002, 10.136], [4.001, 11.48, 10.129], [0.035, 7.969, 10.337], [3.83, 7.504, 10.335], [3.683, 3.671, 10.356], [0.175, 0.199, 10.354], [4.136, 9.496, 11.519], [7.456, 5.982, 11.527], [7.705, 2.246, 11.701], [3.887, 1.629, 11.691], [3.628, 5.536, 11.794], [0.226, 9.942, 11.788], [5.966, 9.574, 12.572], [5.619, 5.943, 12.586], [0.51, 4.332, 12.611], [3.376, 11.147, 12.609], [5.793, 1.932, 12.613], [2.342, 5.577, 13.654], [1.511, 9.896, 13.649], [3.739, 8.902, 13.728], [0.129, 6.577, 13.726], [3.06, 1.399, 13.754], [0.796, 2.469, 13.763], [7.178, 10.922, 13.826], [4.425, 4.552, 13.821], [5.105, 0.235, 14.044], [6.492, 3.624, 14.034], [5.802, 7.741, 14.013], [1.926, 7.73, 14.429], [7.602, 8.711, 14.513], [4.016, 6.757, 14.475], [2.664, 3.491, 14.49], [1.186, 0.375, 14.501], [4.791, 2.488, 14.561], [6.81, 1.381, 14.573], [0.616, 4.517, 14.628], [3.231, 10.966, 14.614], [5.548, 9.803, 14.661], [6.072, 5.665, 14.664], [3.335, 5.118, 15.717], [0.52, 10.36, 15.737], [1.927, 1.934, 15.766], [1.222, 6.175, 15.795], [2.621, 9.304, 15.772], [4.034, 0.909, 15.872], [7.56, 2.967, 15.885], [4.747, 8.265, 15.896], [6.856, 7.213, 15.914], [6.163, 11.42, 15.966], [5.442, 4.053, 15.973], [2.96, 7.223, 16.43], [4.366, 10.398, 16.412], [2.237, 11.452, 16.43], [3.664, 3.01, 16.453], [5.048, 6.191, 16.476], [6.56, 9.279, 16.496], [5.805, 1.934, 16.494], [7.23, 5.082, 16.461], [0.897, 8.246, 16.452], [0.19, 0.862, 16.477], [1.613, 4.027, 16.44], [3.682, 8.802, 17.774], [5.099, 0.348, 17.85], [2.971, 1.419, 17.776], [4.371, 4.586, 17.814], [5.801, 7.732, 17.857], [7.222, 10.891, 17.84], [6.511, 3.512, 17.883], [0.173, 6.678, 17.832], [1.554, 9.852, 17.775], [0.875, 2.466, 17.805], [2.289, 5.634, 17.77], [4.019, 6.698, 18.381], [5.46, 9.842, 18.362], [3.317, 10.912, 18.347], [4.727, 2.474, 18.352], [6.144, 5.617, 18.409], [7.569, 8.783, 18.431], [6.877, 1.389, 18.41], [0.538, 4.578, 18.42], [1.929, 7.74, 18.352], [1.212, 0.365, 18.39], [2.632, 3.521, 18.38], [4.754, 8.262, 19.717], [6.163, 11.412, 19.774], [4.041, 0.88, 19.678], [5.449, 4.046, 19.789], [6.851, 7.19, 19.803], [0.511, 10.39, 19.759], [7.565, 3.01, 19.801], [1.223, 6.161, 19.772], [2.613, 9.326, 19.672], [1.91, 1.947, 19.712], [3.328, 5.106, 19.68]]}}, {"contact_face": "(10-11)", "contact_strains_percent": [2.5, -4.9], "area_angstrom2": 89.8, "formula": "Al48Be155P54", "electron_barrier_eV": 0.49, "hole_barrier_eV": 1.77, "interface_energy_J_per_m2": 1.74, "k_mesh": [4, 2, 1], "largest_force_eV_per_angstrom": 0.042, "relaxation_settled": true, "thickest_mixed_layer_angstrom": 0.0, "contact_atoms": 155, "contact_atoms_over_3.6_angstrom_from_the_semiconductors": 108, "structure_from_the_learned_potential": {"lattice_angstrom": [[7.738, 0.0, 0.0], [0.0, 11.608, 0.0], [1.693, -5.065, 37.122]], "species": ["Be", "Be", "Be", "Be", "Be", "Be", "Be", "Be", "Be", "Be", "Be", "Be", "Be", "Be", "Be", "Be", "Be", "Be", "Be", "Be", "Be", "Be", "Be", "Be", "Be", "Be", "Be", "Be", "Be", "Be", "Be", "Be", "Be", "Be", "Be", "Be", "P", "P", "P", "P", "P", "P", "Al", "Al", "Al", "Al", "Al", "Al", "P", "P", "P", "P", "P", "P", "Al", "Al", "Al", "Al", "Al", "Al", "P", "P", "P", "P", "P", "P", "Al", "Al", "Al", "Al", "Al", "Al", "P", "P", "P", "P", "P", "P", "Al", "Al", "Al", "Al", "Al", "Al", "P", "P", "P", "P", "P", "P", "Al", "Al", "Al", "Al", "Al", "Al", "P", "P", "P", "P", "P", "P", "Al", "Al", "Al", "Al", "Al", "Al", "P", "P", "P", "P", "P", "P", "Al", "Al", "Al", "Al", "Al", "Al", "P", "P", "P", "P", "P", "P", "Al", "Al", "Al", "Al", "Al", "Al", "P", "P", "P", "P", "P", "P", "Be", "Be", "Be", "Be", "Be", "Be", "Be", "Be", "Be", "Be", "Be", "Be", "Be", "Be", "Be", "Be", "Be", "Be", "Be", "Be", "Be", "Be", "Be", "Be", "Be", "Be", "Be", "Be", "Be", "Be", "Be", "Be", "Be", "Be", "Be", "Be", "Be", "Be", "Be", "Be", "Be", "Be", "Be", "Be", "Be", "Be", "Be", "Be", "Be", "Be", "Be", "Be", "Be", "Be", "Be", "Be", "Be", "Be", "Be", "Be", "Be", "Be", "Be", "Be", "Be", "Be", "Be", "Be", "Be", "Be", "Be", "Be", "Be", "Be", "Be", "Be", "Be", "Be", "Be", "Be", "Be", "Be", "Be", "Be", "Be", "Be", "Be", "Be", "Be", "Be", "Be", "Be", "Be", "Be", "Be", "Be", "Be", "Be", "Be", "Be", "Be", "Be", "Be", "Be", "Be", "Be", "Be", "Be", "Be", "Be", "Be", "Be", "Be", "Be", "Be", "Be", "Be", "Be", "Be"], "cartesian_positions_angstrom": [[7.511, 9.859, -13.766], [3.627, 1.721, -13.73], [7.52, 5.121, -13.67], [3.645, 8.718, -13.688], [3.624, 6.303, -13.671], [7.537, 7.545, -13.669], [7.511, 0.562, -13.635], [3.634, 11.052, -13.64], [7.514, 2.881, -13.598], [3.669, 3.976, -13.602], [1.555, 1.691, -13.399], [1.54, 4.043, -13.348], [5.419, 2.842, -13.308], [5.416, 9.836, -13.334], [5.391, 0.548, -13.333], [1.525, 8.718, -13.302], [5.421, 7.495, -13.293], [1.494, 6.354, -13.273], [1.516, 11.017, -13.283], [5.432, 5.129, -13.236], [2.779, 7.532, -12.099], [6.707, 8.723, -12.066], [2.762, 0.657, -12.04], [6.778, 6.38, -12.034], [6.715, 10.924, -11.997], [2.588, 2.828, -11.968], [2.835, 9.872, -11.966], [2.772, 5.174, -11.944], [6.483, 1.547, -11.869], [4.566, 6.435, -11.713], [4.556, 8.613, -11.71], [0.659, 0.635, -11.605], [0.34, 4.16, -11.52], [4.462, 3.712, -11.447], [0.688, 7.712, -11.418], [4.581, 11.48, -11.4], [3.784, 1.813, -10.433], [7.682, 9.721, -10.39], [0.011, 2.284, -10.315], [0.08, 5.901, -10.238], [3.971, 9.854, -10.128], [3.961, 5.317, -10.083], [1.91, 9.692, -8.963], [5.802, 1.982, -8.952], [1.92, 1.92, -8.91], [5.905, 5.809, -8.838], [5.906, 9.676, -8.827], [1.983, 5.752, -8.845], [1.961, 7.752, -7.575], [1.889, 11.596, -7.554], [5.809, 0.052, -7.552], [5.809, 3.861, -7.502], [5.82, 7.741, -7.494], [1.919, 3.827, -7.494], [3.857, 0.004, -6.174], [3.869, 3.868, -6.14], [3.871, 7.746, -6.147], [-0.016, 0.015, -6.145], [-0.006, 3.852, -6.127], [0.032, 7.734, -6.151], [3.869, 1.935, -4.788], [3.869, 5.804, -4.788], [3.869, 9.673, -4.788], [0.0, 1.935, -4.788], [0.0, 5.804, -4.788], [0.0, 9.673, -4.788], [5.804, 9.673, -3.42], [5.804, 1.935, -3.42], [5.804, 5.804, -3.42], [1.935, 9.673, -3.42], [1.935, 1.935, -3.42], [1.935, 5.804, -3.42], [5.804, 11.608, -2.052], [5.804, 3.869, -2.052], [5.804, 7.738, -2.052], [1.935, 11.608, -2.052], [1.935, 3.869, -2.052], [1.935, 7.738, -2.052], [0.0, 7.738, -0.684], [0.0, 0.0, -0.684], [0.0, 3.869, -0.684], [3.869, 7.738, -0.684], [3.869, 0.0, -0.684], [3.869, 3.869, -0.684], [0.0, 9.673, 0.684], [0.0, 1.935, 0.684], [0.0, 5.804, 0.684], [3.869, 9.673, 0.684], [3.869, 1.935, 0.684], [3.869, 5.804, 0.684], [1.935, 5.804, 2.052], [1.935, 9.673, 2.052], [1.935, 1.935, 2.052], [5.804, 5.804, 2.052], [5.804, 9.673, 2.052], [5.804, 1.935, 2.052], [1.935, 7.738, 3.42], [1.935, 11.608, 3.42], [1.935, 3.869, 3.42], [5.804, 7.738, 3.42], [5.804, 11.608, 3.42], [5.804, 3.869, 3.42], [3.869, 3.869, 4.788], [3.869, 7.738, 4.788], [3.869, 0.0, 4.788], [7.738, 3.869, 4.788], [7.738, 7.738, 4.788], [7.738, 0.0, 4.788], [3.867, 5.807, 6.168], [3.851, 9.665, 6.162], [3.888, 1.931, 6.17], [7.718, 5.81, 6.154], [7.735, 9.673, 6.173], [7.758, 1.935, 6.172], [1.912, 5.828, 7.499], [5.784, 9.652, 7.511], [5.824, 1.93, 7.53], [1.958, 1.938, 7.532], [5.802, 5.814, 7.536], [1.93, 9.658, 7.542], [1.96, 3.908, 8.864], [5.814, 11.58, 8.888], [1.969, 11.604, 8.911], [5.857, 3.87, 8.907], [1.872, 7.719, 8.932], [5.762, 7.747, 8.934], [3.901, 4.034, 10.203], [0.03, 11.461, 10.252], [3.808, 7.747, 10.276], [0.072, 3.831, 10.276], [3.893, 0.02, 10.306], [7.678, 7.7, 10.322], [7.668, 1.823, 11.563], [3.736, 2.131, 11.578], [3.768, 9.667, 11.643], [-0.004, 5.735, 11.673], [3.85, 5.866, 11.718], [7.599, 9.606, 11.752], [5.619, 1.239, 11.905], [5.694, 10.449, 12.118], [1.982, 5.312, 12.49], [6.566, 4.737, 13.223], [2.744, 10.624, 13.257], [2.742, 3.367, 13.243], [2.864, 1.209, 13.315], [6.719, 2.51, 13.339], [6.638, 0.261, 13.403], [0.765, 1.328, 13.514], [4.635, 2.459, 13.542], [0.716, 3.677, 13.588], [4.328, 7.01, 13.606], [0.566, 10.522, 13.623], [0.38, 8.38, 13.633], [4.382, 4.846, 13.628], [4.632, 0.087, 13.626], [4.438, 9.353, 13.65], [0.419, 6.057, 13.718], [1.937, 7.109, 14.808], [1.984, 4.809, 14.803], [5.823, 8.239, 14.868], [1.928, 0.109, 14.906], [1.915, 9.442, 14.924], [5.799, 5.919, 14.916], [5.795, 3.651, 14.911], [5.835, 10.56, 14.934], [1.938, 2.388, 14.959], [5.81, 1.354, 15.001], [3.693, 3.58, 15.265], [7.566, 0.149, 15.282], [3.728, 1.289, 15.291], [3.706, 10.562, 15.293], [7.593, 2.45, 15.287], [3.7, 8.232, 15.289], [7.571, 4.788, 15.297], [7.558, 7.163, 15.348], [3.702, 5.953, 15.366], [7.563, 9.427, 15.389], [4.976, 7.097, 16.645], [1.098, 5.959, 16.62], [4.965, 9.409, 16.631], [1.105, 8.271, 16.654], [4.949, 0.133, 16.653], [1.081, 10.599, 16.675], [4.947, 2.456, 16.658], [1.077, 1.295, 16.653], [4.95, 4.757, 16.659], [1.094, 3.611, 16.598], [2.856, 7.104, 16.984], [6.72, 5.928, 16.999], [2.852, 9.423, 16.995], [6.722, 8.262, 17.015], [2.856, 0.134, 16.974], [6.709, 10.596, 17.017], [2.853, 2.451, 16.989], [6.718, 1.29, 17.009], [2.843, 4.768, 16.989], [6.727, 3.607, 16.971], [4.085, 8.255, 18.353], [0.215, 7.092, 18.355], [4.081, 10.577, 18.354], [0.211, 9.428, 18.365], [4.075, 1.29, 18.368], [0.208, 0.137, 18.373], [4.076, 3.611, 18.363], [0.207, 2.454, 18.359], [4.084, 5.931, 18.35], [0.219, 4.775, 18.332], [1.978, 8.259, 18.677], [5.846, 7.091, 18.688], [1.977, 10.588, 18.691], [5.842, 9.42, 18.694], [1.975, 1.294, 18.683], [5.842, 0.131, 18.699], [1.976, 3.609, 18.674], [5.841, 2.451, 18.699], [1.976, 5.936, 18.684], [5.85, 4.762, 18.683], [3.201, 9.42, 20.046], [7.07, 8.257, 20.05], [3.196, 0.13, 20.06], [7.068, 10.574, 20.076], [3.197, 2.451, 20.07], [7.062, 1.289, 20.075], [3.2, 4.773, 20.051], [7.071, 3.606, 20.055], [3.199, 7.098, 20.049], [7.071, 5.933, 20.056], [1.096, 9.413, 20.388], [4.967, 8.259, 20.381], [1.093, 0.129, 20.401], [4.964, 10.578, 20.384], [1.093, 2.442, 20.395], [4.957, 1.283, 20.423], [1.095, 4.772, 20.388], [4.962, 3.612, 20.408], [1.094, 7.108, 20.372], [4.962, 5.932, 20.381], [2.317, 10.566, 21.752], [6.195, 9.415, 21.766], [2.332, 1.287, 21.762], [6.192, 0.108, 21.774], [2.331, 3.602, 21.745], [6.199, 2.437, 21.761], [2.322, 5.959, 21.742], [6.194, 4.795, 21.753], [2.322, 8.256, 21.754], [6.194, 7.09, 21.735], [0.218, 10.548, 22.128], [4.086, 9.425, 22.07], [0.224, 1.259, 22.12], [4.085, 0.098, 22.109], [0.216, 3.594, 22.079], [4.089, 2.458, 22.169], [0.216, 5.967, 22.091], [4.081, 4.802, 22.1], [0.22, 8.266, 22.106], [4.09, 7.095, 22.074]]}, "structure_relaxed_in_r2scan": {"lattice_angstrom": [[7.738, 0.0, 0.0], [0.0, 11.608, 0.0], [1.717, -5.063, 37.155]], "species": ["Be", "Be", "Be", "Be", "Be", "Be", "Be", "Be", "Be", "Be", "Be", "Be", "Be", "Be", "Be", "Be", "Be", "Be", "Be", "Be", "Be", "Be", "Be", "Be", "Be", "Be", "Be", "Be", "Be", "Be", "Be", "Be", "Be", "Be", "Be", "Be", "P", "P", "P", "P", "P", "P", "Al", "Al", "Al", "Al", "Al", "Al", "P", "P", "P", "P", "P", "P", "Al", "Al", "Al", "Al", "Al", "Al", "P", "P", "P", "P", "P", "P", "Al", "Al", "Al", "Al", "Al", "Al", "P", "P", "P", "P", "P", "P", "Al", "Al", "Al", "Al", "Al", "Al", "P", "P", "P", "P", "P", "P", "Al", "Al", "Al", "Al", "Al", "Al", "P", "P", "P", "P", "P", "P", "Al", "Al", "Al", "Al", "Al", "Al", "P", "P", "P", "P", "P", "P", "Al", "Al", "Al", "Al", "Al", "Al", "P", "P", "P", "P", "P", "P", "Al", "Al", "Al", "Al", "Al", "Al", "P", "P", "P", "P", "P", "P", "Be", "Be", "Be", "Be", "Be", "Be", "Be", "Be", "Be", "Be", "Be", "Be", "Be", "Be", "Be", "Be", "Be", "Be", "Be", "Be", "Be", "Be", "Be", "Be", "Be", "Be", "Be", "Be", "Be", "Be", "Be", "Be", "Be", "Be", "Be", "Be", "Be", "Be", "Be", "Be", "Be", "Be", "Be", "Be", "Be", "Be", "Be", "Be", "Be", "Be", "Be", "Be", "Be", "Be", "Be", "Be", "Be", "Be", "Be", "Be", "Be", "Be", "Be", "Be", "Be", "Be", "Be", "Be", "Be", "Be", "Be", "Be", "Be", "Be", "Be", "Be", "Be", "Be", "Be", "Be", "Be", "Be", "Be", "Be", "Be", "Be", "Be", "Be", "Be", "Be", "Be", "Be", "Be", "Be", "Be", "Be", "Be", "Be", "Be", "Be", "Be", "Be", "Be", "Be", "Be", "Be", "Be", "Be", "Be", "Be", "Be", "Be", "Be", "Be", "Be", "Be", "Be", "Be", "Be"], "cartesian_positions_angstrom": [[7.504, 9.867, -13.769], [3.62, 1.708, -13.725], [7.513, 5.135, -13.684], [3.636, 8.74, -13.705], [3.629, 6.302, -13.687], [7.523, 7.55, -13.682], [7.496, 0.569, -13.643], [3.624, 11.088, -13.647], [7.496, 2.876, -13.618], [3.67, 3.965, -13.602], [1.537, 1.704, -13.401], [1.521, 4.033, -13.327], [5.41, 2.822, -13.311], [5.386, 9.867, -13.305], [5.377, 0.553, -13.343], [1.492, 8.72, -13.299], [5.391, 7.524, -13.306], [1.473, 6.352, -13.283], [1.491, 11.02, -13.288], [5.435, 5.131, -13.238], [2.779, 7.531, -12.124], [6.695, 8.742, -12.087], [2.731, 0.649, -12.036], [6.772, 6.375, -12.064], [6.704, 10.946, -12.007], [2.61, 2.826, -11.993], [2.843, 9.897, -12.011], [2.777, 5.162, -11.959], [6.48, 1.556, -11.889], [4.567, 6.449, -11.724], [4.532, 8.607, -11.727], [0.653, 0.63, -11.618], [0.379, 4.134, -11.482], [4.492, 3.688, -11.473], [0.677, 7.703, -11.46], [4.576, 11.472, -11.457], [3.76, 1.811, -10.419], [7.671, 9.721, -10.384], [-0.008, 2.27, -10.284], [0.091, 5.906, -10.248], [3.954, 9.864, -10.144], [3.984, 5.289, -10.094], [1.894, 9.699, -8.98], [5.772, 1.972, -8.956], [1.902, 1.91, -8.912], [5.92, 5.803, -8.847], [5.891, 9.672, -8.845], [1.999, 5.758, -8.869], [1.965, 7.754, -7.582], [1.899, 11.591, -7.544], [5.806, 0.042, -7.546], [5.813, 3.856, -7.502], [5.814, 7.737, -7.501], [1.924, 3.834, -7.506], [3.859, 0.002, -6.18], [3.869, 3.87, -6.153], [3.868, 7.745, -6.158], [-0.016, 0.012, -6.157], [-0.001, 3.853, -6.142], [0.033, 7.734, -6.168], [3.869, 1.935, -4.788], [3.869, 5.804, -4.788], [3.869, 9.673, -4.788], [0.0, 1.935, -4.788], [0.0, 5.804, -4.788], [0.0, 9.673, -4.788], [5.804, 9.673, -3.42], [5.804, 1.935, -3.42], [5.804, 5.804, -3.42], [1.935, 9.673, -3.42], [1.935, 1.935, -3.42], [1.935, 5.804, -3.42], [5.804, 11.608, -2.052], [5.804, 3.869, -2.052], [5.804, 7.738, -2.052], [1.935, 11.608, -2.052], [1.935, 3.869, -2.052], [1.935, 7.738, -2.052], [0.0, 7.738, -0.684], [0.0, 0.0, -0.684], [0.0, 3.869, -0.684], [3.869, 7.738, -0.684], [3.869, 0.0, -0.684], [3.869, 3.869, -0.684], [0.0, 9.673, 0.684], [0.0, 1.935, 0.684], [0.0, 5.804, 0.684], [3.869, 9.673, 0.684], [3.869, 1.935, 0.684], [3.869, 5.804, 0.684], [1.935, 5.804, 2.052], [1.935, 9.673, 2.052], [1.935, 1.935, 2.052], [5.804, 5.804, 2.052], [5.804, 9.673, 2.052], [5.804, 1.935, 2.052], [1.935, 7.738, 3.42], [1.935, 11.608, 3.42], [1.935, 3.869, 3.42], [5.804, 7.738, 3.42], [5.804, 11.608, 3.42], [5.804, 3.869, 3.42], [3.869, 3.869, 4.788], [3.869, 7.738, 4.788], [3.869, 0.0, 4.788], [7.738, 3.869, 4.788], [7.738, 7.738, 4.788], [7.738, 0.0, 4.788], [3.866, 5.809, 6.162], [3.853, 9.664, 6.153], [3.889, 1.932, 6.155], [7.72, 5.81, 6.149], [7.741, 9.671, 6.158], [7.762, 1.937, 6.159], [1.912, 5.828, 7.51], [5.792, 9.657, 7.506], [5.827, 1.926, 7.523], [1.963, 1.938, 7.53], [5.8, 5.809, 7.54], [1.93, 9.668, 7.545], [1.973, 3.9, 8.865], [5.836, 11.58, 8.862], [1.99, 11.612, 8.909], [5.857, 3.865, 8.897], [1.857, 7.733, 8.928], [5.759, 7.747, 8.922], [3.908, 4.039, 10.224], [0.044, 11.458, 10.249], [3.801, 7.765, 10.271], [0.075, 3.82, 10.268], [3.928, 0.029, 10.312], [7.662, 7.7, 10.342], [7.658, 1.821, 11.546], [3.719, 2.112, 11.574], [3.729, 9.695, 11.634], [-0.03, 5.703, 11.661], [3.826, 5.887, 11.694], [7.561, 9.634, 11.747], [5.616, 1.242, 11.921], [5.652, 10.46, 12.108], [1.972, 5.317, 12.503], [6.579, 4.695, 13.24], [2.765, 10.655, 13.28], [2.745, 3.387, 13.266], [2.847, 1.206, 13.301], [6.72, 2.5, 13.333], [6.64, 0.215, 13.406], [0.741, 1.306, 13.534], [4.628, 2.466, 13.544], [0.706, 3.666, 13.599], [4.302, 7.021, 13.582], [0.609, 10.533, 13.603], [0.363, 8.374, 13.644], [4.391, 4.842, 13.617], [4.607, 0.084, 13.661], [4.437, 9.39, 13.635], [0.382, 6.048, 13.713], [1.927, 7.113, 14.771], [1.998, 4.808, 14.778], [5.818, 8.247, 14.84], [1.933, 0.099, 14.911], [1.918, 9.431, 14.891], [5.815, 5.919, 14.873], [5.801, 3.647, 14.906], [5.828, 10.555, 14.92], [1.934, 2.407, 14.942], [5.806, 1.323, 14.978], [3.684, 3.593, 15.264], [7.564, 0.115, 15.284], [3.72, 1.302, 15.299], [3.694, 10.538, 15.307], [7.585, 2.431, 15.287], [3.694, 8.237, 15.277], [7.57, 4.788, 15.296], [7.548, 7.166, 15.345], [3.706, 5.96, 15.34], [7.562, 9.435, 15.376], [4.988, 7.102, 16.624], [1.104, 5.96, 16.6], [4.967, 9.393, 16.624], [1.105, 8.265, 16.644], [4.94, 0.126, 16.652], [1.084, 10.586, 16.671], [4.95, 2.47, 16.64], [1.081, 1.276, 16.624], [4.958, 4.768, 16.642], [1.09, 3.616, 16.6], [2.871, 7.086, 16.978], [6.729, 5.934, 16.995], [2.858, 9.416, 16.996], [6.73, 8.265, 17.02], [2.849, 0.127, 16.987], [6.704, 10.585, 17.014], [2.852, 2.45, 16.978], [6.716, 1.292, 17.001], [2.84, 4.782, 16.986], [6.727, 3.619, 16.973], [4.086, 8.239, 18.37], [0.216, 7.101, 18.366], [4.081, 10.583, 18.365], [0.216, 9.422, 18.374], [4.072, 1.288, 18.362], [0.203, 0.123, 18.385], [4.076, 3.624, 18.378], [0.203, 2.464, 18.359], [4.091, 5.931, 18.355], [0.22, 4.775, 18.346], [1.98, 8.259, 18.682], [5.854, 7.086, 18.674], [1.973, 10.582, 18.696], [5.846, 9.42, 18.692], [1.976, 1.297, 18.679], [5.842, 0.131, 18.693], [1.977, 3.614, 18.674], [5.847, 2.455, 18.689], [1.987, 5.942, 18.66], [5.855, 4.771, 18.681], [3.208, 9.41, 20.059], [7.075, 8.253, 20.07], [3.192, 0.126, 20.082], [7.067, 10.577, 20.098], [3.192, 2.462, 20.087], [7.063, 1.292, 20.082], [3.197, 4.779, 20.07], [7.065, 3.613, 20.082], [3.202, 7.096, 20.073], [7.069, 5.946, 20.079], [1.102, 9.418, 20.401], [4.973, 8.257, 20.384], [1.092, 0.139, 20.416], [4.965, 10.57, 20.4], [1.097, 2.453, 20.397], [4.962, 1.289, 20.435], [1.095, 4.788, 20.407], [4.965, 3.617, 20.424], [1.105, 7.1, 20.376], [4.972, 5.942, 20.382], [2.324, 10.579, 21.772], [6.199, 9.413, 21.767], [2.338, 1.311, 21.757], [6.197, 0.095, 21.793], [2.337, 3.61, 21.758], [6.2, 2.446, 21.778], [2.324, 5.964, 21.764], [6.201, 4.807, 21.77], [2.324, 8.247, 21.759], [6.194, 7.102, 21.758], [0.221, 10.556, 22.159], [4.093, 9.411, 22.092], [0.223, 1.278, 22.148], [4.084, 0.109, 22.146], [0.22, 3.6, 22.125], [4.088, 2.459, 22.192], [0.226, 5.978, 22.119], [4.082, 4.82, 22.132], [0.224, 8.258, 22.13], [4.096, 7.107, 22.102]]}}], "notes_on_the_results": {"notes": ["in cells 1, 2, 3 and 4 the two interfaces together are rich in the semiconductor's anions, as the search could choose among a face's endings and add atoms; a real contact with fewer to draw on could have another barrier", "the search could add or remove atoms at the chemical potentials given, as if from a reservoir, and the interface energy includes what that gained; had the two crystals been their only source, with pure elements left over, the same cells would give 2.16 J/m², or less if those elements reacted in turn"]}, "run_times": ["structure search with the learned potential PET-MAD, 8 runs (178 to 284 atoms): 963 to 2,042 s each on 16 vCPUs (AMD EPYC, Intel Xeon).", "r²SCAN relaxation in our DFT code, 4 runs (225 to 265 atoms): 112 to 806 s each on 16 vCPUs (AMD EPYC, Intel Xeon).", "r²SCAN single point in our DFT code (227 atoms): 683 s on 16 vCPUs (AMD EPYC).", "r²SCAN single point in our DFT code, 3 runs (225 to 265 atoms): 91 to 154 s each on 16 vCPUs (AMD EPYC)."]}